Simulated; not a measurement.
{"formula": "La4Zn3Al", "space_group": "R-3m", "property": "electric field gradients and quadrupole couplings", "method": {"name": "r²SCAN", "program": "dft", "known_error": "In our tests on 74 crystals, 83 quadrupole couplings of various elements lay typically 10% from the measured ones, and within 25% four times in five, though small ones can be far off."}, "notes": ["The gradients are for atoms at rest. Vzz is the tensor's principal value of largest size. A coupling is the size of eQVzz/h, for the isotope's tabulated quadrupole moment Q (Stone, IAEA, INDC(NDS)-0833, 2021). A site's number counts its element's sites in the structure's order."], "caution": "Some of these results are doubtful; see the notes after them.", "structure": {"cell": {"a": 5.331, "c": 26.129}, "sites": [["La", "6c", 0, 0, 0.1232], ["La", "6c", 0, 0, 0.3731], ["Zn", "3a", 0, 0, 0], ["Zn", "6c", 0, 0, 0.2481], ["Al", "3b", 0, 0, 0.5]], "relaxed_in": "r²SCAN", "starting_structure": "a calculated one from the Alexandria database"}, "values": {"sites": {"La1": {"Vzz_1e21_V_per_m2": 1.27, "asymmetry": 0.0, "isotope": "139La", "quadrupole_coupling_size_MHz": 6.31, "highest_NQR_line_MHz": 1.35}, "La2": {"Vzz_1e21_V_per_m2": -1.84, "asymmetry": 0.0, "isotope": "139La", "quadrupole_coupling_size_MHz": 9.15, "highest_NQR_line_MHz": 1.96}, "Zn1": {"Vzz_1e21_V_per_m2": 0.7, "asymmetry": 0.0, "isotope": "67Zn", "quadrupole_coupling_size_MHz": 2.06, "highest_NQR_line_MHz": 0.618}, "Zn2": {"Vzz_1e21_V_per_m2": -0.14, "asymmetry": 0.0, "isotope": "67Zn", "quadrupole_coupling_size_MHz": 0.41, "highest_NQR_line_MHz": 0.123}, "Al": {"Vzz_1e21_V_per_m2": -0.17, "asymmetry": 0.0, "Vzz_axis": "along c (towards a neighbouring La)", "isotope": "27Al", "quadrupole_coupling_size_MHz": 0.613, "highest_NQR_line_MHz": 0.184}}}, "ground_state": {"method": "r²SCAN", "program": "dft", "energy_above_hull_meV_per_atom": 24, "magnetic_order": "none"}, "notes_on_the_results": {"notes": ["By Löwdin's projections, Al's p orbital along the axis of Vzz holds 0.80 electrons, and the two across it 0.78 each on average. These counts move charge from anions to cations, so they compare only between sites with like neighbours, and to about 0.03 electron. In our tests an imbalance of under 0.2 electron followed the gradient poorly.", "At La1, La2, Zn1 and Zn2, a coarser mesh of k-points may change the gradient by up to a quarter, or by 0.04 × 10²¹ V/m² where it is small."]}, "run_times": {"this_property": ["r²SCAN single point with electric field gradients (8 atoms, 2,048 k-points): 14 s on 16 vCPUs (AMD EPYC).", "r²SCAN single point with electric field gradients (8 atoms, 864 k-points): 20 s on 4 vCPUs (AMD EPYC).", "r²SCAN single point (8 atoms, 500 k-points): 23 s on 4 vCPUs (AMD EPYC).", "Together these used 6.6 vCPU-minutes."]}}